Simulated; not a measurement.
{"formula": "CaZn2As2", "space_group": "P-3m1", "property": "point defect", "of": {"defect": "Yb on Ca's site"}, "method": {"name": "r²SCAN supercell at one k-point, searched from several starting structures in PBEsol, corrected for its size, and set against HSE06's band edges", "program": "VASP 6.6.1, with our DFT code for the band edges and the permittivity, and pydefect 0.10.1 for the correction", "known_error": "Levels of a 4f shell weren't checked against measurement, but in r²SCAN Eu's lay 1.1 and 2.9 eV nearer the valence band, in two crystals, than an empirical model of spectra puts them, and localised holes were up to 0.8 eV too deep; formation energies were 0.5 eV off for Schottky and Frenkel pairs, nearly all in halides, and a like calculation of neutral oxygen vacancies was 0.8 eV off."}, "notes": ["Charges from +2 to −2 were calculated, in a supercell of 50 atoms whose images lie 10.0 Å apart. There, at one mean-value k-point, away from Γ, VASP relaxed 15 defect structures with PBEsol, and then, with r²SCAN, the best at each charge that the defect held. A relaxation stops, often at its first step in the second functional, once it is predicted to gain under 4 meV more in the first or 8 meV in the second, and that gain is counted. One that runs out of steps may have up to 50 meV left. The size correction (after Kumagai and Oba) uses a static permittivity of 18 to 21 by axis.", "Where Yb has a partly filled d or f shell, its levels are less sure, since r²SCAN misplaces such a shell. Spin–orbit coupling is left out, though it is strong in the f shell of Yb.", "An electron that might trap itself beside it wasn't sought. Only the nearest neighbours are listed, so longer bonds may be left out."], "caution": "Some of these results are doubtful; see the notes after them.", "structure": {"cell": {"a": 4.146, "c": 6.99}, "sites": [["Ca", "1a", 0, 0, 0], ["Zn", "2d", "1/3", "2/3", 0.3691], ["As", "2d", "1/3", "2/3", 0.7404]], "relaxed_in": "r²SCAN", "starting_structure": "a measured one from the Crystallography Open Database"}, "values": {"host_band_gap_eV": 1.28, "stable_charges": [1, 0], "transition_levels": [{"charges": "+1/0", "above_valence_band_eV": 0.82, "below_conduction_band_eV": 0.47, "kind": "hole localised at the defect"}], "formation_energy_with_fermi_level_at_valence_band_top_eV": {"+1": -0.76, "0": 0.05}, "formation_energy_with_fermi_level_in_mid_gap_eV": -0.12, "growth_for_these_energies": {"favours_the_defect": "most", "chemical_potentials_from_elements_at_0_K_eV": {"Yb": -1.91, "Ca": -1.95}, "in_equilibrium_with": ["solid YbZn₂As₂ from the Materials Project"]}, "unpaired_electrons": {"+1": 1, "0": 0}, "capture_of_a_carrier": {"charge_before": 1, "captures": "electron", "zero_phonon_line_eV": 0.47, "relaxation_energy_eV": 0.08, "mean_phonon_energy_meV": null, "huang_rhys_factor": null, "classical_barrier_to_nonradiative_capture_eV": null, "emission_peak_if_radiative_eV": 0.38, "emission_width_at_300_K_eV": 0.16}}, "ground_state": {"method": "r²SCAN", "program": "our DFT code", "energy_above_hull_meV_per_atom": 0, "magnetic_order": "none"}, "notes_on_the_results": {"notes": ["Aligned by the mean electrostatic potential, HSE06's valence-band top lies 0.18 eV below r²SCAN's, and its conduction-band bottom 0.24 eV above r²SCAN's, whose gap is 0.87 eV with the supercell's settings. Unless it is said below, a deep level stays put while those edges move, so its depth changes by that edge's shift.", "At the level (+1/0) the hole is localised on a single Yb (one with 6 As neighbours). Its energy is taken from the orbital that it empties, in the distorted cell with that orbital filled, since r²SCAN would spread it out, and moves with the valence-band top from r²SCAN to HSE06.", "At a charge of 0, it has 6 As at 2.96 to 3.01 Å and 6 Zn at 3.49 to 3.52 Å, where Ca had 6 As at 3.00 Å and 6 Zn at 3.52 Å. At a charge of +1 the defect has the localised hole. 99% of its orbital is on one Yb. The Yb's 6 bonds to As, of 2.96 to 3.01 Å, lengthen by 0.01 Å.", "At a charge of +1 the defect can capture an electron from the conduction-band bottom, which frees 0.47 eV. The atoms then move, by 0.6 amu^½ Å in mass-weighted distance, and give 0.08 eV to phonons, so the emission peaks at 0.38 eV. Of that relaxation, 0.07 eV is the correction for the cell's size, mostly for the ions' polarisation beyond it. The motion and its forces are only those within the cell. They relax too little within the cell for the phonons' energy to be told from noise, but by a classical estimate the band is 0.16 eV wide at half its height at 300 K. As it came, that energy is 23 meV, for a Huang–Rhys factor of 3.6, which is only for information. The two states' parabolas cross 0.44 eV up, which is the classical barrier to capture without light. Any error in HSE06's gap passes into these energies. This isn't the light of a transition within Yb's own d or f shells, which wasn't calculated. With so little relaxation the barrier can't be told from noise either. In our tests in GaN, this method's emission peaks were 0.15 to 0.9 eV too low.", "With the Fermi level less than 0.76 eV above the valence-band top its energy is below zero, so it would form until it had pushed the Fermi level back.", "The remaining notes are on the crystal's structure and ground state.", "At its size, the gap in r²SCAN is typically 20 to 40% too narrow, by our tests, and can be under half the real one."]}, "run_times": {"this_property": ["Our DFT code, r²SCAN single point (5 atoms, 144 k-points): 6 s on 4 vCPUs (AMD EPYC).", "Our DFT code, HSE06 single point with band energies (5 atoms, 196 k-points, bands at 1 k-point): 22 s on 16 vCPUs (AMD EPYC).", "Our DFT code, r²SCAN single point with band energies (5 atoms, 240 k-points, bands at 4 k-points): 5 s on 4 vCPUs (AMD EPYC).", "Our DFT code, r²SCAN DFPT Γ-point phonons, permittivity and Born charges with their ground state (5 atoms, 243 k-points, 1,125-point k-mesh for the density and further k-points of its own for the field's response): 39 s on 16 vCPUs (AMD EPYC).", "pydefect, finite-size charge corrections, 16 runs: 2 to 5 s each on 4 vCPUs (AMD EPYC), summing to 39 s.", "Its runs, timed or not, include those on the perfect crystal, and any on an element, but not those behind its hull of competing phases."]}}